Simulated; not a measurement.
{"formula": "UON", "space_group": "Pnma", "property": "magnetic ground state among collinear orders", "method": {"name": "r²SCAN", "program": "dft", "known_error": "On compounds of Ce, Yb and the actinides in our tests, it told rightly whether a magnet has a net moment or is an antiferromagnet in 29 of 41, and gave moments to 30 of 43 that have no magnetic order. Its competing phases and elements may have used any of our builds. Put on one zero, their energies agreed within 0.13 meV per atom in nine of ten, but about one magnetic run in fifty ended in another state."}, "notes": ["The moments are spins alone, and a site's is that within a sphere whose radius is about 0.4 of its atom's shortest bond.", "The values with spin–orbit coupling rest on a further run, with no atom moved and the spins started along c. All the others leave it out. A small change in an actinide's spin doesn't show that the coupling matters little.", "A partly filled 5f shell has several states in r²SCAN, and a calculation can end in one that is up to 0.1 eV per atom above the lowest, with another gap and another ranking of the magnetic orders. In our tests against measurement, r²SCAN bound U₂N₃ too strongly, by 0.12 to 0.15 eV per atom, though it had UN's formation energy right.", "The moments on uranium are the spins alone, without the orbital moment, which opposes the spin and is usually as large or larger. The real moments on uranium, and their order, may be quite different, or they may vanish.", "r²SCAN puts the filled 5f levels of uranium too high and the empty ones too low, so the real gap may be much wider than r²SCAN's.", "The ground state's two gaps alone don't show whether spin–orbit coupling has inverted the bands.", "With spin–orbit coupling a gap in r²SCAN is usually too narrow, unless the bands are inverted, so it needn't be nearer the real one than the gap without."], "caution": "Some of these results are doubtful; see the notes after them.", "values": {"magnetic_order": "antiferromagnetic", "kind_of_order_is_decided_in_this_method": false, "net_moment_μB_per_formula_unit": 0.0, "site_moments_μB": {"U": [0.91, -0.91], "N": [0.03, -0.03]}, "with_spin_orbit": {"sizes_of_spin_moments_μB": {"U": 0.77}}, "without_it_on_the_same_k_points": {"sizes_of_spin_moments_μB": {"U": 0.91}}, "list_of_orders": [{"order": "the ground state's order (spins opposed in all of the U–U pairs at 3.69 Å, 1/4 at 3.77 Å and none at 5.39 Å)", "energy_meV_per_magnetic_atom": -0.3}, {"order": "parallel spins", "energy_meV_per_magnetic_atom": 0}, {"order": "spins opposed in 1/4 of the U–U pairs at 3.69 Å, 1/4 at 3.77 Å and half at 5.39 Å", "energy_meV_per_magnetic_atom": 9.0}, {"order": "spins opposed in half of the U–U pairs at 3.69 Å, half at 3.77 Å and none at 5.39 Å", "energy_meV_per_magnetic_atom": 11.2}]}, "structure": {"cell": {"a": 7.535, "b": 3.776, "c": 5.392}, "sites": [["U", "4c", 0.127, 0.25, 0.235], ["O", "4c", 0.3837, 0.25, 0.9706], ["N", "4c", 0.3701, 0.25, 0.4698]], "relaxed_in": "r²SCAN", "starting_structure": "a calculated one from the Alexandria database"}, "ground_state": {"method": "r²SCAN", "program": "dft", "energy_above_hull_meV_per_atom": 0}, "notes_on_the_results": {"notes": ["By their coarse meshes of k-points, the list's energies can be several meV off.", "The magnetic order is undecided, since the lowest states are too close to rank with confidence. One of them has a net moment of 1.0 μB per formula unit, and the values are for another. Spins are opposed in all of the U–U pairs at 3.69 Å and in 1/4 at 3.78 Å. The spins form (100) layers 1.9 Å apart, two up and two down.", "This is the lowest state found from 15 collinear starts. The list's distances and energies, per U, are from rougher runs with fewer k-points, on the structure relaxed from parallel spins. With the two compared states relaxed and with the full k-points, this state lies 1.0 meV per U below parallel spins. The gap depends on the order: in r²SCAN and on the same k-points, another state, with a net moment of 1.0 μB per formula unit, has no gap. The list leaves out further states, from +17.3 up. In the list, the state at 0 is a metal."]}}